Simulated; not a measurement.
{"formula": "CaInNbO5", "space_group": "C2/c", "property": "dielectric response", "method": {"name": "r²SCAN perturbation theory, at 0 K", "program": "dft"}, "notes": ["The indices and the reflectance, at normal incidence, hold well below the gap and above the vibrations, and the polarisability is by Clausius and Mossotti's relation. A single permittivity is a mean over directions, and the single index and the reflectance follow from the mean electronic permittivity. The principal indices are listed lowest first, and the birefringence is their spread.", "Tensors have x along a and y in the plane of a and b, and a Born tensor is that of the atom at its site's listed position, with a row for each direction of the field. An element's sites are numbered in the structure's order.", "The listed frequencies are harmonic, at Γ and transverse, with each degenerate set given once, and a negative one is imaginary. Stability away from Γ wasn't calculated.", "The remaining notes are on the crystal's structure and ground state.", "In a wide-gap oxide of Ti, V, Nb, Ta, Mo or W, the gap in r²SCAN is typically 0 to 15% below the measured edge of absorption, by our tests."], "caution": "Some of these results are doubtful; see the notes after them.", "values": {"static_permittivity": null, "electronic_permittivity": 4.13, "ionic_permittivity": null, "refractive_index": 2.03, "principal_refractive_indices": [2.002, 2.008, 2.087], "birefringence": 0.085, "reflectance_below_the_gap": 0.116, "electronic_polarisability_Å3_per_formula_unit": 14.7, "static_permittivity_tensor": null, "electronic_permittivity_tensor": [[4.07, 0, -0.14], [0, 4.03, 0], [-0.14, 0, 4.29]], "born_charges_e": [{"site": "Ca", "mean": 2.42, "tensor": [[2.24, 0, 0.05], [0, 2.74, 0], [0.03, 0, 2.27]]}, {"site": "In", "mean": 3.34, "tensor": [[3.34, 0, 0.26], [0, 3.59, 0], [0.19, 0, 3.09]]}, {"site": "Nb", "mean": 7.38, "tensor": [[7.42, -0.05, -0.75], [0.63, 6.3, 0.58], [-0.6, -0.02, 8.42]]}, {"site": "O1", "mean": -3.09, "tensor": [[-2.35, 0, 2.35], [0, -1.56, 0], [2.36, 0, -5.38]]}, {"site": "O2", "mean": -2.42, "tensor": [[-1.63, 0.36, 0.4], [0.19, -3.53, -0.39], [0.36, -0.67, -2.12]]}, {"site": "O3", "mean": -2.6, "tensor": [[-3.7, -0.26, -1.35], [-0.46, -2.02, -0.26], [-1.35, -0.17, -2.09]]}], "infrared_active_frequencies_cm-1": [-116, 64, 100, 134, 136, 153, 185, 209, 220, 234, 287, 301, 333, 341, 362, 364, 397, 402, 471, 479, 549, 594, 612, 731], "permittivity_that_each_adds": null, "other_optical_frequencies_cm-1": [-93, 95, 106, 127, 154, 189, 237, 251, 267, 274, 309, 379, 410, 437, 438, 491, 589, 604, 633, 793, 857], "highest_polar_longitudinal_frequency_cm-1": 777}, "structure": {"cell": {"a": 7.721, "b": 9.15, "c": 7.783, "beta": 118.81}, "sites": [["Ca", "4e", 0, 0.3047, 0.25], ["In", "4e", 0, 0.663, 0.25], ["Nb", "4a", 0, 0, 0], ["O", "4e", 0, 0.0415, 0.25], ["O", "8f", 0.0144, 0.2178, 0.5366], ["O", "8f", 0.2092, 0.498, 0.8632]], "relaxed_in": "r²SCAN", "starting_structure": "a guess, made by putting other elements into a known structure and scaling its cell"}, "ground_state": {"method": "r²SCAN", "program": "dft", "energy_above_hull_meV_per_atom": 144, "magnetic_order": "none"}, "notes_on_the_results": {"notes": ["The static permittivity is too unsure to count as a result. A vibration at Γ is imaginary, at 116i cm⁻¹, so in r²SCAN the crystal would distort, unless zero-point motion or heat holds it. The ions' response holds only at a minimum. Moving the atoms along the vibration at 116i cm⁻¹ would lower the space group to Cc. From the electrons and the real vibrations alone, the static permittivity would be 12.8 along b, and from 16.5 to 28.7 in the plane of a and c, with a mean of 19.3. That leaves out a polar vibration that came out imaginary or at zero, so a real crystal's value may be far higher for a field along that vibration's dipole.", "The lowest optical vibration's kinetic energy is 66% Nb and 26% O, and the highest one's 99% O.", "By site, the lowest vibration's kinetic energy is 66% Nb and 19% O3.", "The structure's symmetry forbids piezoelectricity.", "The remaining notes are on the crystal's structure and ground state.", "The crystal's relaxation moved far from the starting structure."], "on_the_method": {"known_error": "In our tests against measurements, in r²SCAN, electronic permittivities under 5, in transition metals' compounds, were typically 10% off (4 crystals)."}}, "run_times": {"this_property": ["r²SCAN DFPT Γ-point phonons, permittivity and Born charges with their ground state (16 atoms, 36 k-points, further k-points of its own for the field's response): 42 s on 16 vCPUs (Intel Xeon)."]}}